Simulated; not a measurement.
{"formula": "BiSbO4", "space_group": "C2/c", "property": "the optical frequencies, with the atoms that move in each", "method": {"name": "lattice dynamics at Γ, starting from the crystal as relaxed in revPBE", "program": "our DFT code", "run_in": "revPBE", "as_run": ["Our DFT code calculated the vibrations at Γ by perturbation theory in revPBE, for the relaxed crystal."], "in_general": "The harmonic frequencies at the zone centre of the primitive cell are calculated in the ground state's own method and magnetic order, for a metal or an insulator. They leave out the longitudinal shift, anharmonicity and the rest of the zone, so they can't show that a crystal is stable. Against 15 or more crystals' measurements, r²SCAN's and HSE06's highest frequency was typically 2 or 3% off, more if soft. Our DFT code gives the force constants, or VASP the forces on displaced atoms, from which our own scripts take them. The scripts impose the crystal's symmetry and the acoustic sum rule, and find the modes."}, "notes": ["Our DFT code calculated the vibrations at Γ by perturbation theory in revPBE, for the relaxed crystal."], "values": {"lowest_optical_vibration_at_Γ_in_cm⁻¹": 54, "highest_vibration_at_Γ_without_the_longitudinal_shift_in_cm⁻¹": 698}, "structure": {"cell": {"a": 12.265, "b": 4.999, "c": 5.732, "beta": 102.09}, "sites": [["Bi", "4e", 0, 0.2293, 0.25], ["Sb", "4c", 0.25, 0.25, 0], ["O", "8f", 0.0965, 0.0918, 0.9581], ["O", "8f", 0.1876, 0.4994, 0.7201]], "relaxed_in": "revPBE", "starting_structure": "a measured one from the Crystallography Open Database"}, "notes_on_the_results": {"notes": ["Optical vibrations at Γ in cm⁻¹, each with the element that has the largest share of its kinetic energy: 54 (100% Bi), 79 (44% Bi), 96 (100% O), 109 (47% Sb), 132 (97% Bi), 133 (97% Bi), 151 (43% O), 189 (70% O), 194 (97% O), 195 (75% Sb), 210 (98% O), 234 (78% O), 238 (83% O), 250 (75% Sb), 251 (73% Sb), 291 (65% O), 331 (100% O), 346 (100% O), 350 (87% O), 354 (97% O), 358 (100% O), 376 (55% O), 417 (100% O), 427 (100% O), 467 (92% O), 507 (100% O), 535 (100% O), 549 (95% O), 555 (93% O), 595 (96% O), 633 (96% O), 659 (100% O), 698 (100% O). In a polar crystal these are the transverse frequencies.", "Each element's frequency in cm⁻¹, if one of its atoms moved in every primitive cell, all in step, with the other atoms held, as a root mean square over sites and directions: Bi 115, Sb 239 and O 423. The root mean square of all the frequencies at Γ, with the three acoustic ones as zero, is 362 cm⁻¹."]}, "run_times": {"this_calculation": ["Our DFT code, revPBE DFPT Γ-point phonons with their ground state (12 atoms, 100 k-points): 23 s on 16 vCPUs (Intel Xeon)."]}}